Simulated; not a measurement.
{"formula": "Zr3RhPd2Al3", "space_group": "P-62m", "property": "electric field gradients and quadrupole couplings", "method": {"name": "r²SCAN", "program": "our DFT code", "known_error": "In our tests on 74 crystals, 83 quadrupole couplings of various elements lay typically 10% from the measured ones, and within 25% four times in five, though small ones can be far off."}, "notes": ["The gradients are for atoms at rest. Vzz is the tensor's principal value of largest size. A coupling is the size of eQVzz/h, for the isotope's tabulated quadrupole moment Q (Stone, IAEA, INDC(NDS)-0833, 2021).", "The gradient at Pd is what is left of large parts that cancel. In our repeats of gradients over 0.3 × 10²¹ V/m² that passed our other checks, our DFT code's and VASP's sizes differed by over a quarter at 3 of 36 sites of Pd and 12 of 55 of Pt."], "caution": "Some of these results are doubtful; see the notes after them.", "values": {"sites": {"Zr": {"Vzz_1e21_V_per_m2": 1.92, "asymmetry": 0.39, "isotope": "91Zr", "quadrupole_coupling_size_MHz": 8.17, "highest_NQR_line_MHz": 2.38}, "Rh": {"Vzz_1e21_V_per_m2": 4.6, "asymmetry": 0.0}, "Pd": {"Vzz_1e21_V_per_m2": 14.0, "asymmetry": 0.0, "isotope": "105Pd", "quadrupole_coupling_size_MHz": 224, "highest_NQR_line_MHz": 67.2}, "Al": {"Vzz_1e21_V_per_m2": -0.1, "asymmetry": 0.8, "Vzz_axis": "at right angles to c", "isotope": "27Al", "quadrupole_coupling_size_MHz": 0.364, "highest_NQR_line_MHz": 0.099}}}, "structure": {"cell": {"a": 7.042, "c": 3.68}, "sites": [["Zr", "3f", 0.4058, 0, 0], ["Rh", "1a", 0, 0, 0], ["Pd", "2d", "1/3", "2/3", 0.5], ["Al", "3g", 0.7505, 0, 0.5]], "relaxed_in": "r²SCAN", "starting_structure": "a calculated one from the Open Quantum Materials Database"}, "ground_state": {"method": "r²SCAN", "program": "our DFT code", "energy_above_hull_meV_per_atom": 16, "magnetic_order": "none"}, "notes_on_the_results": {"notes": ["By Löwdin's projections, Al's p orbital along the axis of Vzz holds 0.88 electrons, and the two across it 0.80 each on average. These counts move charge from anions to cations, so they compare only between sites with like neighbours, and to about 0.03 electron. In our tests an imbalance of under 0.2 electron followed the gradient poorly.", "At Zr, Rh and Pd, a coarser mesh of k-points may change the gradient by up to a quarter, or by 0.04 × 10²¹ V/m² where it is small.", "Where the asymmetry is near 1, Vzz's sign and axis say little."]}, "run_times": {"this_property": ["Our DFT code, r²SCAN single point with electric field gradients (9 atoms, 3,168 k-points): 16 s on 16 vCPUs (AMD EPYC).", "Our DFT code, r²SCAN single point with electric field gradients (9 atoms, 1,377 k-points): 21 s on 4 vCPUs (AMD EPYC).", "Our DFT code, r²SCAN single point (9 atoms, 686 k-points): 18 s on 4 vCPUs (AMD EPYC).", "Together these used 6.9 vCPU-minutes."]}}